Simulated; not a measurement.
{"formula": "Hf2Co2Ag", "space_group": "P4/mbm", "property": "magnetocrystalline anisotropy and orbital moments", "method": {"name": "r²SCAN with spin–orbit coupling, in the projected form, by second variation, summed by tetrahedra, without the spins' canting", "program": "dft", "known_error": "On 20 ferromagnetic metals in our tests, given their measured structures and orders, it had the measured easy direction for 16 and the anisotropy constant within a factor of two for 10, but another order can reverse its sign. r²SCAN has no unique form for spins that can tilt. On 60 random magnets with small cells, in the DFT code but with smearing, older PAW data and coarser k-meshes, the spin–orbit part in its multicollinear form, which we trust less, differed from the projected form's by a median of 21%, and had the other sign for 6."}, "notes": ["With so heavy an element, second variation can be a third off a self-consistent result.", "The anisotropy is for 0 K, and includes the dipolar energy. We haven't tested the orbital moments against measurements.", "The remaining notes are on the crystal's structure and ground state.", "r²SCAN puts the magnetic metals Cr, Fe and Co too low in energy beside many of their compounds, so one that has been made can seem unstable, most of all where that element is among its competing phases.", "r²SCAN can give a metal moments that are too large, or that the real one lacks, and can choose the wrong order."], "values": {"anisotropy_constant_MJ_per_m3": 1.06, "anisotropy_energy_meV_per_magnetic_atom": 0.27, "easy_axis": "c", "direction_is_clear_of_the_k_point_error": true, "orbital_moments_μB": {"spins along c": {"Hf": 0.008, "Co": 0.064}, "spins along [110]": {"Hf": -0.003, "Co": 0.064}}}, "structure": {"cell": {"a": 7.088, "c": 3.228}, "sites": [["Hf", "4g", 0.1733, 0.6733, 0], ["Co", "4h", 0.3797, 0.8797, 0.5], ["Ag", "2b", 0, 0, 0.5]], "relaxed_in": "r²SCAN", "starting_structure": "a calculated one from the Alexandria database"}, "ground_state": {"method": "r²SCAN", "program": "dft", "energy_above_hull_meV_per_atom": 159, "magnetic_order": "antiferromagnetic"}, "notes_on_the_results": {"notes": ["In the calculated order, spins are parallel out to 3.23 Å, and opposed in all of the Co–Co pairs at 3.99 Å and in none at 4.03 Å. The real crystal's pattern can be another.", "Spin–orbit coupling is added to the collinear state by second variation. In r²SCAN the spin moments within atomic spheres are Hf ±0.03, Co ±1.25 μB.", "The easy axis is c. Spins at right angles to it, along [110], cost 0.268 meV per magnetic atom more, so K = 1.06 MJ/m³, to within about 0.12 from the k-points and how they are summed.", "In meV per magnetic atom, the energy along [110] less that along c is made of +0.290 from spin–orbit coupling in second variation with smearing, −0.025 from removing the smearing and +0.004 from the dipolar fields between the atoms (without a sample's shape). Half the change in each element's spin–orbit energy is Hf +0.364, Co −0.144, Ag +0.057. That splits what two elements cause together equally between them, and would add up to the first part if second order were exact.", "Orbital moments are means over a site's atoms, projected on orthogonalised (Löwdin) atomic orbitals, in second variation, and positive where parallel to the atom's spin.", "The dipolar part is summed over the spin density of the run without spin–orbit coupling. It leaves out each atom's field on itself, taking an atom to be all the points that lie nearest to it. With touching spheres as the atoms, it would be +0.003 meV per magnetic atom, in place of +0.004.", "In its projected form, r²SCAN sees the spin density only along the direction that is being tested, so a tilt of the spins away from that direction has no exchange field. Symmetry lets the spins cant when they lie along some of these directions. The projected form leaves out the energy of that canting, which can exceed the whole anisotropy, and reverse its sign.", "The finest k-mesh has 2,048 points. The directions' energies are summed on it by tetrahedra, which have no smearing but converge more slowly with the k-mesh. The density, the spin and orbital moments and the elements' shares have a Gaussian smearing of 0.1 eV. The PAW data and the cutoff, of 561 eV, are the defaults of the DFT code."]}, "run_times": {"this_property": ["r²SCAN single point (10 atoms, 256 k-points, spin-polarised): 39 s on 8 vCPUs (Intel Xeon).", "NumPy and SciPy, dipolar sum over the spin density: 7 s on 8 vCPUs (Intel Xeon).", "r²SCAN single point with force-theorem magnetic anisotropy, continued from the converged state (10 atoms, 256 k-points, 2,048-point k-mesh for the non-self-consistent bands, spin-polarised): 5.5 min on 8 vCPUs (Intel Xeon).", "Together these used 50 vCPU-minutes."]}}